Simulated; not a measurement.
{"formula": "AlSnSbO6", "space_group": "P-31c", "property": "point defect", "of": {"defect": "N on O's site"}, "method": {"name": "r²SCAN supercell at one k-point, searched from several starting structures in PBEsol, relaxed in VASP, given its energies by single points in our DFT code, corrected for its size, and set against HSE06's band edges", "program": "VASP 6.6.1 for the supercells' structures, with our DFT code for their energies, our DFT code for the band edges and the permittivity, our DFT code for the search for higher spins, and pydefect 0.10.1 for the correction", "known_error": "Twenty-four acceptors' levels were 0.26 eV from measured ones on average, and mostly too deep; formation energies were 0.5 eV off for Schottky and Frenkel pairs, nearly all in halides, and a like calculation of neutral oxygen vacancies was 0.8 eV off. All those tests but the oxygen vacancies' had VASP's energies for the supercells, and not our DFT code's. For those energies the cells weren't relaxed again in our DFT code, which would usually change the energies only slightly. A capture's relaxation and emission peak are more sensitive to that."}, "notes": ["Charges from +3 to −1 were calculated, in a supercell of 72 atoms whose images lie 10.0 Å apart. There, at one mean-value k-point, away from Γ, VASP relaxed 15 defect structures with PBEsol, and then, with r²SCAN, the best at each charge that the defect held. A relaxation stops, often at its first step in the second functional, once it is predicted to gain under 4 meV more in the first or 8 meV in the second, and that gain is counted. One that runs out of steps may have up to 50 meV left. The size correction (after Kumagai and Oba) uses a static permittivity of 10.7 to 12.3 by axis.", "N₂ and O₂ are taken as no richer than at 1000 K and 1 bar, and all else is at 0 K.", "The remaining notes are on the crystal's structure and ground state.", "The gap in r²SCAN is typically 20 to 30% too narrow, by our tests."], "caution": "Some of these results are doubtful; see the notes after them.", "structure": {"cell": {"a": 4.997, "c": 8.867}, "sites": [["Al", "2c", "1/3", "2/3", 0.25], ["Sn", "2b", 0, 0, 0], ["Sb", "2d", "2/3", "1/3", 0.25], ["O", "12i", 0.0113, 0.3521, 0.1323]], "relaxed_in": "r²SCAN", "starting_structure": "a calculated one from the Alexandria database"}, "values": {"host_band_gap_eV": 3.56, "stable_charges": null, "transition_levels": [{"charges": "+3/+2", "above_valence_band_eV": null, "below_conduction_band_eV": null}, {"charges": "+2/0", "above_valence_band_eV": null, "below_conduction_band_eV": null}, {"charges": "0/-1", "above_valence_band_eV": 3.01, "below_conduction_band_eV": 0.55}], "formation_energy_with_fermi_level_at_valence_band_top_eV": {"+3": null, "+2": null, "+1": null, "0": 3.55, "-1": 6.56}, "formation_energy_with_fermi_level_in_mid_gap_eV": 3.55, "growth_for_these_energies": {"favours_the_defect": "most", "chemical_potentials_from_elements_at_0_K_eV": {"N": -1.03, "O": -2.01}, "in_equilibrium_with": ["the phases into which the crystal would decompose, in its place", "N₂ gas at 1000 K and 1 bar", "solid AlSbO₄ from OQMD", "solid AlSbO₃ from Alexandria"]}, "unpaired_electrons": {"+3": null, "+2": null, "0": 1, "-1": 0}, "capture_of_a_carrier": {"charge_before": -1, "captures": "hole", "zero_phonon_line_eV": 3.01, "relaxation_energy_eV": 1.04, "mean_phonon_energy_meV": 61, "huang_rhys_factor": 17.0, "classical_barrier_to_nonradiative_capture_eV": 0.94, "emission_peak_if_radiative_eV": 1.97, "emission_width_at_300_K_eV": 0.65}}, "ground_state": {"method": "r²SCAN", "program": "our DFT code", "energy_above_hull_meV_per_atom": 42, "magnetic_order": "none"}, "notes_on_the_results": {"notes": ["Aligned by the mean electrostatic potential, HSE06's valence-band top lies 0.89 eV below r²SCAN's, and its conduction-band bottom 0.17 eV above r²SCAN's, whose gap is 2.49 eV with the supercell's settings. These values leave out spin–orbit coupling, which hardly changes the ground state's gap. Unless it is said below, a deep level stays put while those edges move, so its depth changes by that edge's shift.", "The formation energies and levels are from single points in our DFT code with r²SCAN, at the same k-point, on the structures that VASP relaxed: the perfect cell's and the defect's at charges of +3, +2, +1, 0 and −1. The elements' energies are our DFT code's too, as the chemical potentials are. The structures, the spins, the orbitals that decide which states count and the relaxation that follows a capture are VASP's. So are r²SCAN's own gap and band edges above, and the energy by which the perfect crystal traps a carrier, which therefore compares only roughly with the energies here.", "A charge between +2 and 0 may be stable too.", "At a charge of −1, it has 1 Al at 1.88 Å, 1 Sb at 1.94 Å and 1 Sn at 2.02 Å, where O had 1 Al at 1.90 Å, 1 Sb at 1.98 Å and 1 Sn at 2.09 Å. At a charge of 0, with one unpaired electron and 75% of the atoms' spin on one N, it has 1 Al at 1.93 Å, 1 Sb at 2.02 Å and 1 Sn at 2.10 Å, where O had 1 Al at 1.90 Å, 1 Sb at 1.98 Å and 1 Sn at 2.09 Å. At a charge of +2, with one unpaired electron and 60% of the atoms' spin on one N, it has 1 O at 1.36 Å and 1 Sn at 2.24 Å, where O had 1 Al at 1.90 Å, 1 Sb at 1.98 Å and 1 Sn at 2.09 Å (of which 1 Al is now 2.44 Å away and 1 Sb is now 2.26 Å away), and lies 0.7 Å off the site, and one O atom has moved 0.8 Å towards the defect's site. At a charge of +3, with two unpaired electrons and 58% of the atoms' spin on one N, it has 1 O at 1.29 Å, where O had 1 Al at 1.90 Å, 1 Sb at 1.98 Å and 1 Sn at 2.09 Å (of which 1 Al is now 2.45 Å away, 1 Sn is now 2.44 Å away and 1 Sb is now 2.48 Å away), and lies 0.8 Å off the site.", "These energies put the crystal 42 meV per atom above its competing phases of other formulas, so it is taken as level with them, which narrows the chemical potentials' range or fixes them.", "Where a closed shell's last filled and first empty orbitals lay close in energy and were at least partly localised, our DFT code relaxed it in r²SCAN both without spin and as a triplet. For the charge of +3, where they lay 0.56 eV apart, the triplet was then relaxed in VASP too, and there it lies 0.09 eV lower than the closed shell, and so takes its place. So the spin at +3 is unsure in r²SCAN. No state with opposed spins and no net moment was sought.", "At a charge of −1 the defect can capture a hole from the valence-band top, which frees 3.01 eV. The atoms then move, by 2.0 amu^½ Å in mass-weighted distance, and give 1.04 eV to phonons, so the emission peaks at 1.97 eV. Of that relaxation, 0.35 eV is the correction for the cell's size, mostly for the ions' polarisation beyond it. The motion and its forces are only those within the cell. By the forces that set off that motion, the phonons' mean energy is 61 meV, and so the Huang–Rhys factor is 17. That makes the band 0.59 eV wide at half its height in the cold, and 0.65 eV at 300 K. The two states' parabolas cross 0.94 eV up, which is the classical barrier to capture without light. Any error in HSE06's gap passes into these energies. Stiff modes rule the phonons' mean energy, so the Huang–Rhys factor is a lower bound. The hole is taken from its band's edge, though by this method it first traps itself in this crystal, by 0.66 eV, which would lower the zero-phonon line by as much. In our tests in GaN, this method's emission peaks were 0.15 to 0.9 eV too low.", "This method gives each carrier all of its band edge's move from r²SCAN to HSE06, or none of it, though a carrier may really take a part. Carriers that several atoms near the defect share are given none, which may leave the calculated state too low at a charge of +3. That leaves the list of stable charges and the level (+3/+2) unsettled.", "By this method, the last hole at a charge of +3 is bound hardly more deeply, if at all, than one that traps itself in the perfect crystal, which gains 0.66 eV with its self-interaction avoided. So it may belong or pass to the host, and that charge may not be stable. Each charge's spin was chosen at a k-point that splits degenerate levels, and in PBEsol unless another came close there or a triplet was run as above, so a higher one may be the true one. Only the nearest neighbours are listed, so longer bonds may be left out. HSE06 often makes so wide a gap too narrow, by a few tenths of an eV or, in the widest, by over 2 eV, so levels may lie further from one edge or both than is given, and one just inside the true gap may be missed. The edges' error also passes into the formation energies of charged states, and of those with a shallow or localised carrier.", "With two or more holes, this defect may have a lower structure than the search found, since the atoms around it can then bond or move in more ways than were tried. So the values that this is likeliest to change aren't given, and the others are for the structures that were found."]}, "run_times": {"this_property": ["Our DFT code, r²SCAN single point (18 atoms, 75 k-points): 11 s on 4 vCPUs (Intel Xeon).", "Our DFT code, HSE06 single point with band energies (18 atoms, 75 k-points, bands at 1 k-point): 76 s on 16 vCPUs (Intel Xeon).", "Our DFT code, r²SCAN single point with band energies (18 atoms, 144 k-points, bands at 4 k-points): 13 s on 4 vCPUs (Intel Xeon).", "Our DFT code, r²SCAN DFPT Γ-point phonons, permittivity and Born charges with their ground state (18 atoms, 75 k-points, further k-points of its own for the field's response): 55 s on 16 vCPUs (Intel Xeon).", "pydefect, finite-size charge corrections, 19 runs: 2 to 6 s each on 4 vCPUs, summing to 43 s.", "Our DFT code, r²SCAN relaxation of a supercell's atoms, to compare its spins, 2 runs (72 atoms, 1 k-point): 73 s (3 steps) and 3.5 min (spin-polarised, 5 steps) on 4 vCPUs (Intel Xeon).", "Our DFT code, r²SCAN single point, 6 runs (72 atoms, 1 k-point): from 19 s (charged cell) to 31 s (spin-polarised, charged cell) on 4 vCPUs (Intel Xeon), summing to 2.5 min.", "Its runs, timed or not, include those on the perfect crystal, and any on an element, but not those behind its hull of competing phases."]}}